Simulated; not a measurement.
{"formula": "LuFe4B", "space_group": "P6/mmm", "property": "magnetocrystalline anisotropy and orbital moments", "method": {"name": "r²SCAN with spin–orbit coupling, in the projected form, by second variation, summed by tetrahedra, without the spins' canting", "program": "dft", "known_error": "On 20 ferromagnetic metals in our tests, given their measured structures and orders, it had the measured easy direction for 16 and the anisotropy constant within a factor of two for 10, but another order can reverse its sign. r²SCAN has no unique form for spins that can tilt. On 60 random magnets with small cells, in the DFT code but with smearing, older PAW data and coarser k-meshes, the spin–orbit part in its multicollinear form, which we trust less, differed from the projected form's by a median of 21%, and had the other sign for 6."}, "notes": ["The anisotropy is for 0 K, and includes the dipolar energy. We haven't tested the orbital moments against measurements.", "An element's sites are numbered as they come in the structure.", "The remaining notes are on the crystal's structure and ground state.", "r²SCAN puts the magnetic metals Cr, Fe and Co too low in energy beside many of their compounds, so one that has been made can seem unstable, most of all where that element is among its competing phases.", "r²SCAN can give a metal moments that are too large, or that the real one lacks, and can choose the wrong order."], "values": {"anisotropy_constant_MJ_per_m3": -1.31, "anisotropy_energy_meV_per_magnetic_atom": -0.16, "easy_plane_at_right_angles_to": "c", "direction_is_clear_of_the_k_point_error": true, "field_that_turns_it_out_of_the_plane_T": 2.6, "spin_magnetisation_T": 1.28, "orbital_moments_μB": {"spins along c": {"Lu1": -0.014, "Lu2": -0.008, "Fe1": 0.036, "Fe2": 0.05}, "spins along a": {"Lu1": -0.021, "Lu2": -0.033, "Fe1": 0.045, "Fe2": 0.047}}}, "measured": ["Measured: magnetic anisotropy constant 0.56 MJ/m³.", "Measured: saturation moment per atom 0.87 μB (CeCo4B type, 4.2 K)."], "structure": {"cell": {"a": 5.013, "c": 7.022}, "sites": [["Lu", "1a", 0, 0, 0], ["Lu", "1b", 0, 0, 0.5], ["Fe", "2c", "1/3", "2/3", 0], ["Fe", "6i", 0.5, 0, 0.2848], ["B", "2d", "1/3", "2/3", 0.5]], "relaxed_in": "r²SCAN", "starting_structure": "a calculated one from the Materials Project"}, "ground_state": {"method": "r²SCAN", "program": "dft", "energy_above_hull_meV_per_atom": 34, "magnetic_order": "ferromagnetic"}, "notes_on_the_results": {"notes": ["Spin–orbit coupling is added to the collinear state by second variation. In r²SCAN the spin moments within atomic spheres are Lu1 −0.25, Lu2 −0.24, Fe1 2.77, Fe2 2.22, B −0.19 μB.", "The spins lie in the plane at right angles to c. Along c they cost 0.157 meV per magnetic atom more, so K = −1.31 MJ/m³, to within about 0.03 from the k-points and how they are summed.", "In meV per magnetic atom, the energy along a less that along c is made of −0.168 from spin–orbit coupling in second variation with smearing, −0.001 from removing the smearing and +0.012 from the dipolar fields between the atoms (without a sample's shape). Half the change in each element's spin–orbit energy is Lu −0.030, Fe −0.138, B +0.000. That splits what two elements cause together equally between them, and would add up to the first part if second order were exact.", "Orbital moments are means over a site's atoms, projected on orthogonalised (Löwdin) atomic orbitals, in second variation, and positive where parallel to the atom's spin.", "As a magnet it has no easy axis, and so no magnetic hardness.", "The dipolar part is summed over the spin density of the run without spin–orbit coupling. It leaves out each atom's field on itself, taking an atom to be all the points that lie nearest to it. With touching spheres as the atoms, it would be +0.013 meV per magnetic atom, in place of +0.012.", "In its projected form, r²SCAN sees the spin density only along the direction that is being tested, so a tilt of the spins away from that direction has no exchange field. Symmetry lets the spins cant when they lie along some of these directions. The projected form leaves out the energy of that canting, which can exceed the whole anisotropy, and reverse its sign.", "The finest k-mesh has 3,072 points. The directions' energies are summed on it by tetrahedra, which have no smearing but converge more slowly with the k-mesh. The density, the spin and orbital moments and the elements' shares have a Gaussian smearing of 0.1 eV. The PAW data and the cutoff, of 561 eV, are the defaults of the DFT code."]}, "run_times": {"this_property": ["r²SCAN single point (12 atoms, 384 k-points, spin-polarised): 42 s on 4 vCPUs (Intel Xeon).", "NumPy and SciPy, dipolar sum over the spin density: 10 s on 4 vCPUs (Intel Xeon).", "r²SCAN single point with force-theorem magnetic anisotropy, continued from the converged state (12 atoms, 384 k-points, 3,072-point k-mesh for the non-self-consistent bands, spin-polarised): 5.5 min on 4 vCPUs (Intel Xeon).", "Together these used 26 vCPU-minutes."]}}